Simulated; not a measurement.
{"formula": "LaPtAs", "space_group": "P6_3/mmc", "property": "optical response and colour of a metal", "method": {"name": "r²SCAN", "program": "dft", "known_error": "In our tests on 21 metals, its reflectance near 633 nm missed the measured one by 4 percentage points in the median, but by 19 to 28 in copper, TiN and AuAl₂, and in an earlier test by 38 in VN."}, "notes": ["The spectrum is that of independent particles, without local fields or spin–orbit coupling. The free electrons' damping isn't calculated, but taken as 0.1 eV. The transitions between bands are smeared by 0.1 eV, and their lifetimes, which would smooth peaks and dips, are left out.", "A reflectance is a flat surface's at normal incidence, and the colour is that of its mirror reflection in daylight. They and ε are means over polarisations. The film is free-standing and has that mean ε, and the sunlight is AM1.5G. The sphere is far smaller than the wavelength, and a value for a range is a mean over photon energy. The dip is the lowest clear local minimum from 390 to 750 nm, and its place is only rough.", "r²SCAN misplaces the f levels of La, so the transitions from or to them are unreliable.", "The lowest plasmon is taken as the first energy at which ε₁ rises through zero with an ε₂ under 2, or under 5 if that zero is sharp. The strongest peak of energy loss can lie far higher. Over 8 eV ε₁ often grazes zero, so the plasmon can be many eV wide, and another zero could have counted. Its energy hasn't been tested against measurement."], "structure": {"cell": {"a": 4.376, "c": 16.307}, "sites": [["La", "2a", 0, 0, 0], ["La", "2b", 0, 0, 0.25], ["Pt", "4f", "1/3", "2/3", 0.1289], ["As", "4f", "1/3", "2/3", 0.6214]], "relaxed_in": "r²SCAN", "starting_structure": "a calculated one from the Alexandria database"}, "values": {"unscreened_plasma_energy_of_free_electrons_eV": 1.6, "least_unscreened_plasma_energy_over_polarisations_eV": 1.2, "polarisation_of_plasmon_and_onset": "across c", "lowest_plasmon_eV": 13.39, "interband_onset_eV": null, "reflectance_percent": {"450 nm": 42, "550 nm": 41, "633 nm": 45, "650 nm": 46}, "permittivity_at_633_nm": {"ε1": 7.2, "ε2": 17}, "dip_in_reflectance": {"wavelength_nm": 520, "reflectance_percent": 38}, "interband_ε2": {"0.5 eV": 21, "0.75 eV": 14, "1 eV": 9.8, "1.25 eV": 18, "1.5 eV": 21, "2 eV": 16, "3 eV": 13, "5 eV": 8.8}, "colour_CIELAB": {"L*": 71, "a*": 6, "b*": 0, "C*": 6}, "sunlight_absorbed_by_an_opaque_piece_percent": 55, "daylight_through_a_10_nm_film_percent": 32, "width_of_hyperbolic_range_eV": 0.0, "absorption_of_a_small_sphere_in_water_um2_per_um3": {"400 to 700 nm": 12, "700 to 1350 nm": 3.7}, "mean_interband_ε2_from_800_to_2500_nm": 16}, "ground_state": {"method": "r²SCAN", "program": "dft", "energy_above_hull_meV_per_atom": 0, "magnetic_order": "none"}, "notes_on_the_results": {"notes": ["The free electrons' plasma energy is 1.60 eV (1.8 across c and 1.2 along c). The plasmon is given for light polarised across c, where the crystal conducts best. That polarisation's ε₁ first rises through zero at 0.26 eV, but with an ε₂ of 34 that is too damped to count as a plasmon. The lowest zero that is sharp, or has little loss, is the plasmon at 13.39 eV.", "Up to 8 eV, the mean ε₂ of the transitions between bands has local peaks of 22 at 0.6 eV, 21 at 1.5 eV and 14 at 3.2 eV. For light polarised across c, the ε₂ of the transitions between bands is already over 1 at 0.3 eV, the lowest energy that is looked at, so no onset is given. A clear window, in which it stays under 1 just above the plasmon, is looked for only where the plasmon lies under 5 eV.", "At 633 nm, depending on the polarisation, it reflects 47% across c and 42% along c, a contrast of 5 points.", "The absorption of a small sphere of it in water has no strong, clear peak between 0.5 and 5 eV, but rises to 50 μm² per μm³ by 5 eV. The sphere's plasmon needs ε₁ near −3.5 and a small ε₂.", "From 6.09 eV to 7.68 eV, ε₁ is negative for one polarisation and positive for another, and that is the widest of several such stretches. But to count as hyperbolic it has to be larger in size than ε₂ in both, and no such range is 0.05 eV wide. Within that stretch it comes nearest at 6.44 eV, where ε is −1.7 + 7.6i across c and 1.7 + 5.5i along c."]}, "run_times": {"this_property": ["r²SCAN single point with independent-particle optics (12 atoms, 300 k-points, 234 bands, k·p interpolation between the k-points): 2.3 min on 4 vCPUs (AMD EPYC)."]}}